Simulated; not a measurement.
{"title": "Dissociative adsorption, on Ru(0001), with a quarter layer of O in hcp hollows (2×2): NH₃ dissociates at a bond to H", "sort": "dissociative adsorption", "process": "Steps of this sort occur in chemical vapour and atomic layer deposition. These molecules and this surface are one of many combinations that were calculated for comparison, and need not be a working process.", "equation": "NH₃ → NH₂* + H*", "notation": "A star marks what is bound to the surface.", "surface": "Ru(0001), with a quarter layer of O in hcp hollows (2×2)", "molecules": ["NH₃, ammonia"], "series": [{"series": "on several surfaces: NH₃ dissociates at a bond to H", "what_changes": "the surface", "here": "Ru(0001), with a quarter layer of O in hcp hollows (2×2)"}, {"series": "on Ru(0001), with a quarter layer of O in hcp hollows (2×2): HY dissociates at a bond to H", "what_changes": "the molecule HY", "here": "NH₃"}], "method": {"slab": "The slab was cut from the bulk crystal, with 4 atomic layers. The lowest 2 are held at the bulk's places. The cell has r²SCAN+rVV10's own lattice constants. For this record DFT relaxed all but the 32 held atoms of the slab's 68 (Ru₆₄O₄), in a periodic cell of 10.79 by 10.79 Å at 120° (1.01 nm²) that is 22.5 Å high.", "dft": "Plane-wave PAW DFT in our DFT code, with a cutoff of 540 eV (around which the plane waves fade out), a 3×3 mesh of k-points shifted from Γ by 0.5 and 0.5 of a step, Gaussian smearing of 0.2 eV and a dipole correction. Each gas is one molecule in a box, at the same cutoff. Structures were converged on r²SCAN+rVV10's own forces, to 0.03 eV/Å unless a doubt says otherwise, by our optimiser, in which a learned potential only chooses the next point. Each energy is then a single point with a search for lower electronic states, magnetic ones included. The values in rev-vdW-DF2 and RPBE are such single points on r²SCAN+rVV10's structures, and not those methods' own minima or saddles. RPBE has no dispersion term, so can put a state that dispersion binds, as it does a large adsorbed molecule, far too high.", "search": "Paths were searched with the potential PET-MAD (PET-MAD-S 1.6, learned from r²SCAN without spin), with D3(BJ) added. From 8 choices of reacting atoms it relaxed 194 poses with the bonds half made, tried to climb from 22 of them to saddles, and drove the bonds from 20 other starts, and found 33 paths, repeats included. The choices were of these sorts: with the molecule's H brought to an O atom bonded to three Ru, and its N to a Ru atom bonded to nine Ru; with the molecule's H brought to an O atom bonded to three Ru, and its N to a Ru atom bonded to one O and nine Ru; over one Ru atom; with the molecule's H brought to a Ru atom bonded to one O and nine Ru, and its N to a Ru atom bonded to nine Ru; with the molecule's H brought to a Ru atom bonded to nine Ru, and its N to a Ru atom bonded to one O and nine Ru; with the molecule's H brought to a Ru atom bonded to one O and nine Ru, and its N to a Ru atom bonded to one O and nine Ru. A second learned potential made 137 further searches for saddles and relaxed 200 poses of the adsorbed gas. The path that is given began as the second potential's proposal. 9 of the lowest paths were then tried in DFT. The record gives one that runs downhill from the gas if there is one, and otherwise the lowest, preferring those without side reactions. Each saddle has a negative curvature in DFT, and was followed down on both sides. A lower path, or another reaction altogether, may exist. Any barrier between the gas and the path's start wasn't searched for in DFT.", "zero_point_terms": "They are harmonic, from the vibrations of 9 atoms at and around the reacting bonds, with all the others held. Each is for r²SCAN+rVV10's own states, and needn't suit a method whose value is between others.", "warnings": "The optimiser's points go through the program's interface for dynamics, which can warn of a trajectory's energy whenever the search jumps to an unrelated structure. A real change of electronic state at a given structure shows against its single point, and is then listed as a doubt."}, "known_errors": ["This sort of step missed our check against measurements. Against 10 barriers from the gas to the dissociation of H₂, CH₄ and NH₃ on elemental metals, derived from experiments, r²SCAN+rVV10 was off by 0.34 eV on average (55% of their mean size), and too low in 9. Of 24 differences over 0.3 eV between those cases, r²SCAN+rVV10 had the right sign in 24, and was off by 0.26 eV (35%) on average. Most of the references are for a rigid face, where ours relaxes. That of H₂ on Ru is on the way in from the gas, where ours is a later saddle. No precursor was checked.", "In 97 random steps of this kind, searched with one potential, a second search with twice the tries found a path more than 0.1 eV lower, or one with no barrier, in 16, where barriers averaged 0.9 eV. Three slower ones hadn't ended, and neither search can find a mechanism that wasn't among its routes.", "On our structures, mostly of non-metals, VASP's single points repeated 133 of r²SCAN+rVV10's barriers to 0.008 eV on average (1% of their mean size), and 159 reaction energies to 0.012 eV (1%). A finer k-mesh moved such values by under 0.01 eV on average (under 1%), and by 0.17 eV at most.", "Energies are electronic ones, extrapolated to no smearing, with no zero-point, thermal or entropy terms and no spin–orbit coupling. They hold for this slab and coverage, and the slab's size wasn't varied for this case."], "reacting_bonds": {"site_and_mechanism": "with the molecule's H brought to an O atom bonded to three Ru, and its N to a Ru atom bonded to nine Ru", "bonds_to_break": ["H70–N69"], "pairs_that_the_search_drew_together": ["H70–O66", "N69–Ru64"]}, "outcome": "One saddle was found on the path.", "values": [{"quantity": "barrier", "definition": "The energy of the saddle less that of the path's start.", "eV": {"r²SCAN+rVV10": 1.54, "rev-vdW-DF2": 1.5, "RPBE": 1.55}, "agreement": "The slab's 2 methods with dispersion span 0.04 eV, or 3% of r²SCAN+rVV10's value.", "zero_point_term_to_add_eV": {"r²SCAN+rVV10": -0.14}}, {"quantity": "saddle's energy from the gas", "definition": "The energy of the saddle less that of the reactants apart. It's negative where the saddle lies below the gas's level.", "eV": {"r²SCAN+rVV10": -0.11, "rev-vdW-DF2": 0.0, "RPBE": 0.66}, "agreement": "The slab's 2 methods with dispersion span 0.11 eV, or 100% of r²SCAN+rVV10's value. RPBE, without dispersion, has the opposite sign to r²SCAN+rVV10.", "zero_point_term_to_add_eV": {"r²SCAN+rVV10": -0.01}}, {"quantity": "reverse barrier", "definition": "The energy of the saddle less that of the path's end.", "eV": {"r²SCAN+rVV10": 0.36, "rev-vdW-DF2": 0.32, "RPBE": 0.22}, "agreement": "The slab's 2 methods with dispersion span 0.04 eV, or 11% of r²SCAN+rVV10's value.", "zero_point_term_to_add_eV": {"r²SCAN+rVV10": -0.07}}, {"quantity": "adsorption energy", "definition": "The energy of the path's start less that of the reactants apart. It's negative where the gas binds, before it reacts. Only places near the reacting sites were searched.", "eV": {"r²SCAN+rVV10": -1.64, "rev-vdW-DF2": -1.5, "RPBE": -0.88}, "agreement": "The slab's 2 methods with dispersion agree on the sign, and span 0.14 eV, or 9% of r²SCAN+rVV10's value. RPBE, without dispersion, has the same sign as r²SCAN+rVV10.", "zero_point_term_to_add_eV": {"r²SCAN+rVV10": 0.13}}, {"quantity": "reaction energy", "definition": "The energy of the path's end less that of the reactants apart. It's negative where the step releases energy. The product is the minimum in which this path ends, and may not be the lowest.", "eV": {"r²SCAN+rVV10": -0.47, "rev-vdW-DF2": -0.32, "RPBE": 0.44}, "agreement": "The slab's 2 methods with dispersion agree on the sign, and span 0.15 eV, or 32% of r²SCAN+rVV10's value. RPBE, without dispersion, has the opposite sign to r²SCAN+rVV10.", "zero_point_term_to_add_eV": {"r²SCAN+rVV10": 0.06}}, {"quantity": "reaction energy to the lowest product found", "definition": "The same equation's energy, to the lowest product of a separate search over sites and conformers, which a learned potential proposed and DFT relaxed. No path to that product was calculated. This case's series take this value. Its route or site, before it relaxed: with the molecule's H brought to a Ru atom bonded to one O and nine Ru, and its N to a Ru atom bonded to one O and nine Ru. In it N69 is bonded to H71, H72, Ru54 and Ru49; H70 is bonded to Ru49, Ru64 and Ru52.", "eV": {"r²SCAN+rVV10": -1.1, "rev-vdW-DF2": -0.95, "RPBE": -0.17}, "agreement": "The slab's 2 methods with dispersion agree on the sign, and span 0.15 eV, or 14% of r²SCAN+rVV10's value. RPBE, without dispersion, has the same sign as r²SCAN+rVV10."}], "rate_constants": {"about": "log₁₀ of rates in s⁻¹ over one saddle at one site, by harmonic transition-state theory. Each takes its method's energies, and r²SCAN+rVV10's quantum vibrations of the atoms that the zero-point terms cover, with those under 50 cm⁻¹ raised to that. The spread is that of the methods with dispersion. It isn't the whole error, since tunnelling, other paths, anharmonic motion and the other atoms' entropy are left out. None is given where a barrier is too low for the theory, or from a molecule that the method binds by under 3kT. They haven't been checked against measurements, and aren't rates of growth or etching.", "tables": [{"of": "From the gas over the saddle. It's for a free site and an ideal gas at 1 Torr, and holds while adsorbed molecules mostly desorb again. None is given where they would mostly fill the site.", "rates": [{"celsius": 400, "log10_per_second": {"r²SCAN+rVV10": null, "rev-vdW-DF2": 3.0, "RPBE": -2.0}}]}, {"of": "From the path's start over the saddle. The molecule can desorb instead, so this doesn't rank gases by how readily they react.", "rates": [{"celsius": 100, "log10_per_second": {"r²SCAN+rVV10": -5.7, "rev-vdW-DF2": -5.3, "RPBE": -5.9}, "spread_in_decades": 0.4}, {"celsius": 200, "log10_per_second": {"r²SCAN+rVV10": -1.6, "rev-vdW-DF2": -1.2, "RPBE": -1.7}, "spread_in_decades": 0.4}, {"celsius": 300, "log10_per_second": {"r²SCAN+rVV10": 1.1, "rev-vdW-DF2": 1.4, "RPBE": 1.0}, "spread_in_decades": 0.3}, {"celsius": 400, "log10_per_second": {"r²SCAN+rVV10": 3.0, "rev-vdW-DF2": 3.3, "RPBE": 2.9}, "spread_in_decades": 0.3}]}, {"of": "Backwards from the path's end over the saddle.", "rates": [{"celsius": 100, "log10_per_second": {"r²SCAN+rVV10": 9.3, "rev-vdW-DF2": 9.9, "RPBE": 11.2}, "spread_in_decades": 0.6}, {"celsius": 200, "log10_per_second": {"r²SCAN+rVV10": 10.3, "rev-vdW-DF2": 10.7, "RPBE": 11.7}, "spread_in_decades": 0.4}, {"celsius": 300, "log10_per_second": {"r²SCAN+rVV10": 10.9, "rev-vdW-DF2": 11.2, "RPBE": 12.1}, "spread_in_decades": 0.3}, {"celsius": 400, "log10_per_second": {"r²SCAN+rVV10": 11.3, "rev-vdW-DF2": 11.6, "RPBE": null}, "spread_in_decades": 0.3}]}]}, "states": {"about": "All of these are r²SCAN+rVV10's, unless a key names another method. An atom's number is its place in the cell, and a bonded neighbour is any atom within about 1.3 times the sum of the covalent radii, which at a saddle can be a mere contact. Energies count from the surface before the step, with any arriving gas far away. An imaginary wavenumber is from DFT's curvature along a direction that the optimiser's model gave, so its size is a lower limit. Stiff vibrations are the harmonic ones above 1300 cm⁻¹, of the atoms around the reacting bonds alone. Where a molecule has no bound empty level, its LUMO is a state of its box. A d band's centre is taken from 10 eV below the Fermi level to 5 eV above. The dipole is the whole cell's, and is positive where its positive end is on top.", "in_order": [{"state": "the surface before the step", "is": "a minimum", "bonded_neighbours_Å": {"Ru64": "9 Ru at 2.55 to 2.70", "O66": "Ru51 2.00, Ru63 2.00, Ru52 2.00"}, "bader_charges_e": {"Ru64": -0.01, "O66": -0.93}, "work_function_eV": 5.29, "d_band_centres_from_the_fermi_level_eV": {"Ru64": -1.7}, "dipole_e_Å": -0.09}, {"state": "the arriving gas", "is": "a molecule of NH₃", "lengths_Å": {"H70–N69": 1.01}, "stiff_vibrations_per_cm": [1670, 1671, 3475, 3592, 3594], "bonded_neighbours_Å": {"N69": "H72 1.01, H70 1.01, H71 1.01", "H70": "N69 1.01"}, "bader_charges_e": {"N69": -1.05, "H70": 0.35}, "homo_lumo_gap_eV": {"r²SCAN+rVV10": 6.23}}, {"state": "the path's start", "is": "a minimum", "energy_eV": -1.64, "lengths_Å": {"H70–N69": 1.02, "H70–O66": 2.52, "N69–Ru64": 2.18}, "stiff_vibrations_per_cm": [1636, 1637, 3409, 3524, 3525], "bonded_neighbours_Å": {"Ru64": "N69 2.18, 9 Ru at 2.58 to 2.71", "O66": "Ru52 2.00, Ru63 2.01, Ru51 2.02", "N69": "H70 1.02, H72 1.02, H71 1.02, Ru64 2.18", "H70": "N69 1.02"}, "bader_charges_e": {"Ru64": 0.15, "O66": -0.96, "N69": -1.09, "H70": 0.42, "sum over the atoms from the gas": 0.17}, "work_function_eV": 4.45, "dipole_e_Å": 0.38}, {"state": "the saddle", "is": "a saddle", "energy_eV": -0.11, "lengths_Å": {"H70–N69": 2.46, "H70–O66": 0.97, "N69–Ru64": 1.99}, "imaginary_wavenumber_per_cm": 178, "stiff_vibrations_per_cm": [1524, 3447, 3546, 3610], "bonded_neighbours_Å": {"Ru64": "N69 1.99, 9 Ru at 2.59 to 2.72", "O66": "H70 0.97, Ru63 2.12, Ru52 2.12, Ru51 2.22", "N69": "H72 1.02, H71 1.02, Ru64 1.99", "H70": "O66 0.97"}, "bader_charges_e": {"Ru64": 0.27, "O66": -1.16, "N69": -1.11, "H70": 0.62, "sum over the atoms from the gas": 0.27}, "work_function_eV": 4.65, "dipole_e_Å": 0.27}, {"state": "the path's end", "is": "a minimum", "energy_eV": -0.47, "lengths_Å": {"H70–N69": 4.3, "H70–O66": 0.96, "N69–Ru64": 2.08}, "stiff_vibrations_per_cm": [1553, 3430, 3522, 3801], "bonded_neighbours_Å": {"Ru64": "N69 2.08, 9 Ru at 2.57 to 2.75", "O66": "H70 0.96, Ru63 2.14, Ru51 2.14, Ru52 2.14", "N69": "H72 1.02, H71 1.02, Ru64 2.08, Ru61 2.15", "H70": "O66 0.96"}, "bader_charges_e": {"Ru64": 0.19, "O66": -1.17, "N69": -1.11, "H70": 0.62, "sum over the atoms from the gas": 0.3}, "work_function_eV": 4.3, "dipole_e_Å": 0.48, "other_bonds_since_the_reactants": "Ru61–N69 formed"}]}, "structures": {"about": "Positions in Å of the reacting groups and the atoms that hold them, with the vacuum along +z. The slab is periodic in its plane, so two bonded atoms may be printed a cell apart. The minima and saddles are r²SCAN+rVV10's.", "the path's start": "Ru51 -1.28 5.41 12.38; Ru52 -2.69 7.88 12.36; Ru61 -6.83 10.09 12.36; Ru63 -4.12 5.40 12.36; Ru64 -5.40 7.79 12.31; O66 -2.72 6.24 13.52; N69 -5.40 7.79 14.50; H70 -4.57 7.31 14.85; H71 -5.40 8.74 14.85; H72 -6.22 7.31 14.85", "the saddle": "Ru51 -1.29 5.41 12.37; Ru52 -2.69 7.88 12.34; Ru61 -6.83 10.09 12.37; Ru63 -4.12 5.39 12.34; Ru64 -5.39 7.79 12.34; O66 -2.80 6.29 13.73; N69 -5.36 7.77 14.33; H70 -3.24 6.54 14.56; H71 -5.24 8.65 14.81; H72 -6.07 7.22 14.81", "the path's end": "Ru51 -1.28 5.41 12.36; Ru52 -2.70 7.87 12.35; Ru61 -6.80 10.03 12.53; Ru63 -4.12 5.41 12.36; Ru64 -5.40 7.80 12.30; O66 -2.70 6.23 13.73; N69 -6.20 8.62 14.04; H70 -2.69 6.22 14.70; H71 -5.59 9.15 14.67; H72 -6.86 8.08 14.59"}, "run_times": ["search for the step's paths with the learned potential PET-MAD and D3(BJ) (72 atoms): 1,966 s on 16 vCPUs (AMD EPYC).", "first guesses at the step's saddles with the learned potential PET-MAD and D3(BJ) (72 atoms): 231 s on 16 vCPUs (AMD EPYC).", "searches for saddles and their ends with a learned potential, and not DFT, 3 runs (72 atoms): 7 to 61 s each on one shared H100.", "turning groups about their bonds, with no energies: 2 s on 4 vCPUs (AMD EPYC).", "relaxations with a learned potential, and not DFT, 2 runs (72 atoms): 9 to 37 s each on one shared H100.", "checks of the proposed structures with the learned potential PET-MAD and D3(BJ), 2 runs (72 atoms): 22 to 47 s each on 8 vCPUs (AMD EPYC, Intel Xeon).", "r²SCAN+rVV10 relaxation in our DFT code, with the learned potential PET-MAD choosing the steps, 8 runs (68 to 72 atoms): 113 to 509 s each on 16 vCPUs (AMD EPYC, AMD EPYC 9755, Intel Xeon, Intel Xeon 6975P-C).", "r²SCAN+rVV10 single point in our DFT code, with a search for lower electronic states, 11 runs (68 to 72 atoms): 773 to 2,347 s each on 16 vCPUs (AMD EPYC, Intel Xeon).", "r²SCAN+rVV10 relaxation of a molecule in our DFT code, with the learned potential PET-MAD choosing the steps (4 atoms): 14 s on 8 vCPUs (AMD EPYC).", "r²SCAN+rVV10 single point of a molecule in our DFT code, with a search for lower electronic states (4 atoms): 18 s on 8 vCPUs (AMD EPYC).", "r²SCAN+rVV10 search for saddles and their ends in our DFT code, with the learned potential PET-MAD choosing the steps (72 atoms): 4,852 s on 16 vCPUs (Intel Xeon 6975P-C).", "search for the lowest product with the learned potential PET-MAD and D3(BJ) (72 atoms): 168 s on 16 vCPUs (Intel Xeon).", "rev-vdW-DF2 single point in our DFT code, with a search for lower electronic states, 2 runs (68 to 72 atoms): 285 to 386 s each on 16 vCPUs (AMD EPYC, Intel Xeon).", "RPBE single point in our DFT code, with a search for lower electronic states, 2 runs (68 to 72 atoms): 258 to 320 s each on 16 vCPUs (AMD EPYC, Intel Xeon).", "rev-vdW-DF2 single point of a molecule in our DFT code, with a search for lower electronic states (4 atoms): 10 s on 8 vCPUs (AMD EPYC).", "RPBE single point of a molecule in our DFT code, with a search for lower electronic states (4 atoms): 6 s on 8 vCPUs (AMD EPYC).", "rev-vdW-DF2 single points on 3 structures in our DFT code, with a search for lower electronic states (72 atoms): 1,198 s on 16 vCPUs (AMD EPYC).", "RPBE single points on 3 structures in our DFT code, with a search for lower electronic states (72 atoms): 1,067 s on 16 vCPUs (Intel Xeon).", "r²SCAN+rVV10 force constants by finite differences in our DFT code, 4 runs (68 to 72 atoms): 1,016 to 7,547 s each on 16 vCPUs (AMD EPYC, Intel Xeon).", "r²SCAN+rVV10 force constants by finite differences in our DFT code (4 atoms): 44 s on 8 vCPUs (AMD EPYC)."]}